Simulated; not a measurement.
{"formula": "TiFe5Co6", "space_group": "Cmmm", "property": "Bader charges", "method": {"name": "r²SCAN, with Bader's analysis of the density", "program": "our DFT code", "known_error": "In our tests on over 100 crystals, our DFT code's and VASP's mean charges of an element differed by 0.01 e in the median, and by about 0.3 e at most, in perchlorates, where our DFT code's match a calculation with all the electrons."}, "notes": ["Sites are numbered by element in the order of the structure's list, and are given only where an element's atoms differ by 0.05 e or more.", "A Bader charge is not an oxidation state: in a salt it's usually smaller, and in an alloy it also counts how the atoms share the space.", "Our own script averages the atoms' charges, and gives any maximum of the density on a bond between two like atoms of a non-metal or metalloid to those atoms.", "Electrons between the atoms, as in an electride, count as an atom's unless the density has a maximum there.", "The remaining notes are on the crystal's structure and ground state.", "r²SCAN puts the magnetic metals Cr, Fe and Co too low in energy beside many of their compounds, so one that has been made can seem unstable, most of all where that element is among its competing phases.", "r²SCAN can give a metal moments that are too large, or that the real one lacks, and can choose the wrong order."], "values": {"mean_charges_e": {"Ti": 1.37, "Fe": 0.23, "Co": -0.42}, "charges_of_unlike_sites_e": {"Fe1": 0.18, "Fe2": 0.19, "Fe3": 0.29, "Co1": -0.5, "Co2": -0.37}, "mean_basin_volumes_Å3": {"Ti": 9.1, "Fe": 11.2, "Co": 12.6}}, "structure": {"cell": {"a": 4.042, "b": 12.144, "c": 5.739}, "sites": [["Ti", "2a", 0, 0, 0], ["Fe", "2d", 0, 0, 0.5], ["Fe", "4i", 0, 0.3321, 0], ["Fe", "4j", 0, 0.3342, 0.5], ["Co", "4l", 0, 0.5, 0.2562], ["Co", "8n", 0, 0.1687, 0.2532]], "relaxed_in": "r²SCAN", "starting_structure": "a calculated one from the Alexandria database"}, "ground_state": {"method": "r²SCAN", "program": "our DFT code", "energy_above_hull_meV_per_atom": 20, "magnetic_order": "ferrimagnetic"}, "run_times": {"this_property": ["Our DFT code, r²SCAN single point with Bader charges (12 atoms, 576 k-points, spin-polarised): 1.7 min on 16 vCPUs (Intel Xeon)."]}}